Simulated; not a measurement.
{"formula": "BaTiO3", "space_group": "R3m", "property": "point defect", "of": {"defect": "interstitial Cr"}, "method": {"name": "HSE06 supercell at one k-point, with the atoms relaxed from where r²SCAN left them after a search in PBEsol, and corrected for its size, with r²SCAN's changes of energy in a larger supercell of 130 atoms", "program": "VASP 6.6.1, with our DFT code for the band gap and the permittivities, and pydefect 0.10.1 for the correction", "known_error": "Twelve levels of V to Ni in five semiconductors, none an oxide or halide, lay 0.2 eV too near the valence band on average and up to 0.75; those tests had no larger supercell and no relaxation in the hybrid. This method failed a later check on impurities of many sorts, though it would have passed without the cases in Ge. It missed 11 of 52 measured levels, and we allowed at most a fifth. With each missed one put at a band edge, it was off by 17% of the gap on average, and a guess of mid-gap by 24%. That leaves out 54 more, which it hadn't settled or hadn't been run for. Of the 33 in hosts other than Ge it missed 2, and was off by 9%, against that guess's 24%."}, "notes": ["Charges from +6 to +2 were calculated, in a supercell of 60 atoms whose images lie 9.8 Å apart. There, at one mean-value k-point, away from Γ, VASP relaxed 37 defect structures with PBEsol, and then, with r²SCAN, the best at each charge that the defect held. A relaxation stops, often at its first step in the second functional, once it is predicted to gain under 4 meV more in the first or 8 meV in the second, and that gain is counted. One that runs out of steps may have up to 50 meV left. The size correction (after Kumagai and Oba) uses a static permittivity of 24 to 46 by axis.", "Only its likeliest places were calculated, so a lower one may have been missed. Only the nearest neighbours are listed, so longer bonds may be left out.", "In such a compound of Ti, HSE06's gap may be too wide as well as too narrow, and the levels' depths err with it.", "The remaining notes are on the crystal's structure and ground state.", "The gap in r²SCAN is typically 20 to 30% too narrow, by our tests."], "caution": "Some of these results are doubtful; see the notes after them.", "structure": {"cell": {"a": 5.68, "c": 6.994}, "sites": [["Ba", "3a", 0, 0, 0], ["Ti", "3a", 0, 0, 0.4865], ["O", "9b", 0.1635, 0.8365, 0.3496]], "relaxed_in": "r²SCAN", "starting_structure": "a measured one from the Crystallography Open Database"}, "values": {"host_band_gap_eV": 4.2, "stable_charges": null, "transition_levels": [{"charges": "+6/+5", "above_valence_band_eV": 0.12, "below_conduction_band_eV": 4.08}, {"charges": "+5/+3", "above_valence_band_eV": 0.69, "below_conduction_band_eV": 3.51}, {"charges": "+3/+2", "above_valence_band_eV": 1.68, "below_conduction_band_eV": 2.52}, {"charges": "+2/+1", "above_valence_band_eV": null, "below_conduction_band_eV": null}, {"charges": "+1/0", "above_valence_band_eV": null, "below_conduction_band_eV": null}], "capture_of_a_carrier": {"charge_before": 3, "captures": "electron", "zero_phonon_line_eV": 2.52, "relaxation_energy_eV": 0.9, "mean_phonon_energy_meV": 77, "huang_rhys_factor": 11.8, "classical_barrier_to_nonradiative_capture_eV": 0.73, "emission_peak_if_radiative_eV": 1.62, "emission_width_at_300_K_eV": 0.65}}, "ground_state": {"method": "r²SCAN", "program": "our DFT code", "energy_above_hull_meV_per_atom": 0, "magnetic_order": "none"}, "notes_on_the_results": {"notes": ["VASP then relaxed the perfect cell and five of the defect's structures in HSE06, on the same lattice. The perfect cell's atoms moved by up to 0.03 Å, which gained 0.13 eV, and the defect's structures were given the same moves beforehand. The valence-band top is the perfect cell's highest level, moved by r²SCAN's step from its k-point to the true top. The gap of 4.20 eV is HSE06's by our DFT code on r²SCAN's structure, plus the 0.24 eV by which relaxing widened it at the cell's k-point.", "With r²SCAN, VASP also relaxed the states that are stable or nearly so in a larger supercell, of 130 atoms whose images lie 12.7 Å apart, and corrected them likewise. That changed their energies by −0.02 eV at +6, +0.06 eV at +5, +0.27 eV at +4, +0.18 eV at +3 and −0.01 eV at +2. HSE06 wasn't run in that cell, and its energies at those charges are given the same changes. A still larger cell might move a level by up to as much again, either way.", "As the Fermi level rises through the gap, the defect's charge seems to go from +6 to +5, then +3, then +2, then +1, then 0. (+6/+5) lies 0.12 eV above the valence-band top and 4.08 eV below the conduction-band bottom. (+5/+3) lies 0.69 eV above the valence-band top and 3.51 eV below the conduction-band bottom. It takes more than one electron at once, but there the charge +4 lies 0.04 eV higher, so near that a negative U isn't shown. (+3/+2) lies 1.68 eV above the valence-band top and 2.52 eV below the conduction-band bottom. (+2/+1) isn't settled: at a charge of +1, a further electron may well be held like the one before it, but this method can't show by how much. (+1/0) isn't settled: at a charge of +1, a further electron may well be held like the one before it, but this method can't show by how much. It isn't known whether the defect can turn negative.", "Counting from the valence-band top, the study from r²SCAN's energies, in HSE06's gap of 3.96 eV on r²SCAN's structure, has (+6/+5) at 0.54 eV; (+5/+4) at 0.88 eV; (+4/+3) at 1.06 eV; (+3/+2) at 1.68 eV; (+2/+1) not settled; (+1/0) not settled. Not all of that study's levels are settled.", "At a charge of +3, with three unpaired electrons and 91% of the atoms' spin on one Cr, it has 4 O at 1.86 Å. At a charge of +5, with one unpaired electron and 86% of the atoms' spin on one Cr, it has 5 O at 1.58 to 1.87 Å, and 5 O atoms have moved 0.6 to 0.8 Å off their sites. At a charge of +2, with four unpaired electrons and 90% of the atoms' spin on one Cr, it has 4 O at 1.95 Å. At a charge of +6, it has 5 O at 1.60 to 1.83 Å, and 5 O atoms have moved 0.7 to 0.9 Å off their sites.", "The defect's own relaxation in HSE06 gained 0.38 eV at +6, 0.32 eV at +5, 0.13 eV at +4, 0.04 eV at +3 and 0.04 eV at +2.", "At a charge of +3 the defect can capture an electron from the conduction-band bottom, which frees 2.52 eV. The atoms then move, by 1.5 amu^½ Å in mass-weighted distance, and give 0.90 eV to phonons, so the emission peaks at 1.62 eV. Of that relaxation, 0.25 eV is the correction for the cell's size, mostly for the ions' polarisation beyond it. The motion and its forces are only those within the cell. By the forces that set off that motion, the phonons' mean energy is 77 meV, and so the Huang–Rhys factor is 12. That makes the band 0.62 eV wide at half its height in the cold, and 0.65 eV at 300 K. The two states' parabolas cross 0.73 eV up, which is the classical barrier to capture without light. Any error in HSE06's gap passes into these energies. Stiff modes rule the phonons' mean energy, so the Huang–Rhys factor is a lower bound. This isn't the light of a transition within Cr's own d or f shells, which wasn't calculated. In our one test, HSE06 put the emission of C in GaN 0.6 eV too low.", "Where Cr has a partly filled d or f shell, its levels are less sure, since its starting structures and spins come from semilocal functionals, and a hybrid too can misplace such a shell. That near the valence-band top, and at so high a charge, (+6/+5) may not lie in the gap at all, given the error of the correction for the cell's size. At a charge of +6 the correction for the cell's size is 2.9 eV. It takes the charge as a point, and hasn't been tested here at so high a charge, so what rests on that state is less sure than usual.", "This defect has no settled list of stable charges in HSE06 or DD-RSH-CAM, so the functionals aren't compared on those, or on whether it has donor or acceptor levels. Of the levels that can be compared, (+4/+3) differs most: r²SCAN and DD-RSH-CAM put it 27% and 13% of the way up their gaps, and differ by 14% of the gap. Levels that aren't settled in r²SCAN, HSE06 or DD-RSH-CAM are left out of this comparison, and the functionals may differ more on those. These results aren't independent: each hybrid starts from r²SCAN's structures and spins and tries no other charge, and r²SCAN takes HSE06's band edges.", "Across a series of dopants between the atoms in this crystal, r²SCAN, HSE06 and DD-RSH-CAM mostly agree on the trend of the levels that all three give as values. Among 6 dopants, 28 pairs of those levels have the same charges and lie at least 5% of the gap apart in some functional, and all three put 23 of these pairs in the same order. That leaves out any level that one of them doesn't settle, on which they may agree less. On whether a dopant can turn positive, negative, both or neither anywhere in the gap, they agree for 5 of the 5 whose stable charges all three give."]}, "run_times": {"this_property": ["Our DFT code, r²SCAN single point, 2 runs (5 atoms): 6 s (128 k-points) and 8 s (9×9×9 k-mesh) on 4 vCPUs (AMD EPYC).", "Our DFT code, HSE06 single point with band energies (5 atoms, 128 k-points, bands at 2 k-points): 14 s on 16 vCPUs (AMD EPYC).", "Our DFT code, r²SCAN single point with band energies (5 atoms, 250 k-points, bands at 4 k-points): 6 s on 4 vCPUs (AMD EPYC).", "Our DFT code, r²SCAN DFPT Γ-point phonons, permittivity and Born charges with their ground state (5 atoms, 128 k-points, further k-points of its own for the field's response): 19 s on 4 vCPUs (AMD EPYC).", "pydefect, finite-size charge corrections, 55 runs: 1 to 4 s each on 4 vCPUs, summing to 2.0 min.", "Its runs, timed or not, include those on the perfect crystal, and the semilocal search for the defect's structures."]}}